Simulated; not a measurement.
{"formula": "RbGeP", "space_group": "Cm", "property": "refractive index and optical absorption", "method": {"name": "r²SCAN+rVV10 by independent particles, moved to HSE06's gap, without excitons, local fields, phonons or spin–orbit coupling", "program": "dft", "known_error": "In our tests on 54 crystals with direct gaps over 1.2 eV, it missed the refractive index measured below the gap by 3% on average, while Abbe numbers were about a quarter too high, and absorption near the edge was often only half the measured."}, "notes": ["Local fields, which are strong in a molecule or a molecular ion, would lower the index most along its bonds, and can halve the birefringence.", "The onsets share the error of HSE06's gap. In our tests on 150 semiconductors to which it gave 1 to 4 eV, HSE06 missed the measured gap by 0.3 eV on average, and was up to about 1 eV too narrow in ionic ones.", "Coordinates of k are in the reciprocal axes of the conventional cell.", "The remaining notes are on the crystal's structure and ground state.", "The gap in r²SCAN+rVV10 is typically 20 to 30% too narrow, by our tests."], "structure": {"cell": {"a": 11.743, "b": 6.821, "c": 7.084, "beta": 127.39}, "sites": [["Rb", "2a", 0, 0, 0], ["Rb", "2a", 0.4817, 0, 0.4253], ["Ge", "2a", 0.5291, 0, -0.0353], ["Ge", "2a", 0.784, 0, 0.3562], ["P", "4b", 0.2235, 0.3382, 0.0059]], "relaxed_in": "r²SCAN+rVV10", "starting_structure": "a calculated one from the Alexandria database"}, "values": {"refractive_index_at_long_wavelengths": 2.22, "electronic_permittivity": 4.93, "refractive_index_at_589_nm": 2.42, "refractive_index_at_589_nm_by_polarisation": {"along b": 2.27, "at 26° from c": 2.37, "at 63° from a": 2.62}, "birefringence_at_long_wavelengths": 0.2, "birefringence_at_589_nm": 0.353, "abbe_number": null, "onset_of_direct_absorption_at_1_per_μm_eV": 2.71, "onset_above_band_gap_eV": 0.08, "onset_of_direct_absorption_at_10_per_μm_eV": 3.04, "direct_absorption_at_589_nm_per_μm": 0, "efficiency_of_an_ideal_solar_cell_0.5_μm_thick_by_direct_absorption_percent": 8.1}, "ground_state": {"method": "r²SCAN+rVV10", "program": "dft", "energy_above_hull_meV_per_atom": 112, "magnetic_order": "none"}, "notes_on_the_results": {"notes": ["Every transition is moved up by 0.45 eV, which makes the least direct gap 2.70 eV, as in HSE06. The band gap in HSE06 is 2.64 eV, and without phonons nothing is absorbed between the two.", "The transition across r²SCAN+rVV10's least direct gap, at the zone-boundary point k = (0.5, 0.5, 0), is weak: its Kane energy 2|p|²/m is 0.94 eV, as a mean over polarisations. The first transition at that point whose mean Kane energy is 1 eV or more lies 1.20 eV higher.", "Some polarisation reaches 1 per μm at 2.70 eV, and at 3.05 eV all of them do, a spread of 0.35 eV. The first polarisation lies at 51° from c and the last along b, 90° apart.", "Up to 10 eV, the mean ε₂, smoothed by 0.1 eV, has peaks of 8.1 at 4.4 eV, 8.2 at 5.1 eV and 7.0 at 5.8 eV.", "The mean index rises by 0.2217 from 656 to 486 nm, for an Abbe number of 6.4, which doesn't count, since the crystal absorbs at or near those wavelengths.", "Sunlight (AM1.5G) offers 4.7 mA/cm² above the band gap of 2.64 eV, of which a film 500 nm thick on a mirror, with no reflection at its front, absorbs 3.8 by direct transitions. With only the radiative loss of a perfect absorber with that gap, a film's efficiency would be 8.1%."]}, "run_times": {"this_property": ["HSE06 single point with band energies (6 atoms, 48 k-points, bands at 4 k-points): 15 s on 16 vCPUs (Intel Xeon).", "r²SCAN+rVV10 single point with independent-particle optics (6 atoms, 4×4×4 k-mesh, 67 bands, k·p interpolation between the k-points): 42 s on 4 vCPUs (Intel Xeon).", "r²SCAN+rVV10 single point with independent-particle optics (6 atoms, 4×4×4 k-mesh, 1 k-point for the optics, 14 empty bands): 39 s on 4 vCPUs (Intel Xeon).", "Together these used 9.4 vCPU-minutes."]}}